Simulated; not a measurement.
{"formula": "YbZn2Sb2", "space_group": "P-3m1", "property": "electric field gradients and quadrupole couplings", "method": {"name": "r²SCAN+rVV10", "program": "dft", "known_error": "In our tests on 74 crystals, 83 quadrupole couplings of various elements lay typically 10% from the measured ones, and within 25% four times in five, though small ones can be far off."}, "notes": ["The gradients are for atoms at rest. Vzz is the tensor's principal value of largest size. A coupling is the size of eQVzz/h, for the isotope's tabulated quadrupole moment Q (Stone, IAEA, INDC(NDS)-0833, 2021).", "Spin–orbit coupling is left out, which can move the gradients at and beside Yb and Sb. In our tests it moved some heavy elements' by next to nothing, and Bi's in Bi₂Se₃ by over half.", "The remaining notes are on the crystal's structure and ground state.", "r²SCAN binds trivalent Yb too weakly, by about 0.6 eV for each Yb atom beyond its usual error, and divalent YbCl₂ by 0.4, in our tests against measurement."], "caution": "Some of these results are doubtful; see the notes after them.", "values": {"sites": {"Yb": {"Vzz_1e21_V_per_m2": null}, "Zn": {"Vzz_1e21_V_per_m2": 0.35, "asymmetry": 0.0, "isotope": "67Zn", "quadrupole_coupling_size_MHz": 1.04, "highest_NQR_line_MHz": 0.311}, "Sb": {"Vzz_1e21_V_per_m2": -4.32, "asymmetry": 0.0, "Vzz_axis": "along c (towards a neighbouring Zn)", "isotope": "121Sb", "quadrupole_coupling_size_MHz": 56.7, "highest_NQR_line_MHz": 17.0}}}, "structure": {"cell": {"a": 4.439, "c": 7.192}, "sites": [["Yb", "1a", 0, 0, 0], ["Zn", "2d", "1/3", "2/3", 0.363], ["Sb", "2d", "1/3", "2/3", 0.7459]], "relaxed_in": "r²SCAN+rVV10", "starting_structure": "a calculated one from the Materials Project"}, "ground_state": {"method": "r²SCAN+rVV10", "program": "dft", "energy_above_hull_meV_per_atom": 0, "magnetic_order": "none"}, "notes_on_the_results": {"notes": ["In 10²¹ V/m², Vzz comes out as +1.17 (asymmetry 0.00) at Yb. That isn't given as a value, since the f shell may be partly filled, and this calculation can't be relied on for which of its orbitals are filled.", "By Löwdin's projections, Sb's p orbital along the axis of Vzz holds 1.48 electrons, and the two across it 1.42 each on average. These counts move charge from anions to cations, so they compare only between sites with like neighbours, and to about 0.03 electron. In our tests an imbalance of under 0.2 electron followed the gradient poorly.", "At Zn, a coarser mesh of k-points may change the gradient by up to a quarter, or by 0.04 × 10²¹ V/m² where it is small.", "The remaining notes are on the crystal's structure and ground state.", "r²SCAN puts ytterbium's filled 4f states too high, which often closes a gap. In that functional the crystal's electrons nearly fill whole bands, so the real one may well be a semiconductor.", "Spin–orbit coupling takes the ground state's density of states at the Fermi level from 0.23 to 1.01 per eV per atom. So large a change may come from a sharp peak, and is then unreliable."]}, "run_times": {"this_property": ["r²SCAN+rVV10 single point with electric field gradients (5 atoms, 3,600 k-points): 21 s on 16 vCPUs (AMD EPYC).", "r²SCAN+rVV10 single point with electric field gradients (5 atoms, 1,764 k-points): 30 s on 4 vCPUs (AMD EPYC).", "r²SCAN+rVV10 single point (5 atoms, 847 k-points): 22 s on 4 vCPUs (AMD EPYC).", "Together these used 9.1 vCPU-minutes."]}}